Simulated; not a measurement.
{"formula": "Na4In3AsS8", "space_group": "R-3m", "property": "band gap", "method": {"name": "HSE06, without phonons or spin–orbit coupling, but for the values that name the coupling", "program": "dft", "known_error": "In our tests on 150 semiconductors to which it gave 1 to 4 eV, HSE06 missed the measured gap by 0.3 eV on average, and was up to about 1 eV too narrow in ionic ones."}, "notes": ["Whether the gap is direct is left open, since the calculated cell is nearly 4 copies of a smaller one, whose bands it folds together."], "structure": {"cell": {"a": 7.607, "c": 19.915}, "sites": [["Na", "3a", 0, 0, 0], ["Na", "9e", 0.5, 0, 0], ["In", "9d", 0.5, 0, 0.5], ["As", "3b", 0, 0, 0.5], ["S", "6c", 0, 0, 0.2398], ["S", "18h", 0.1652, 0.8348, 0.5733]], "relaxed_in": "r²SCAN", "starting_structure": "a calculated one from the Alexandria database"}, "values": {"band_gap_eV": 2.17, "gap_type": null, "least_direct_gap_eV": null, "band_gap_with_spin_orbit_eV": 2.17}, "ground_state": {"method": "r²SCAN", "program": "dft", "energy_above_hull_meV_per_atom": 35, "band_gap_eV": 1.75, "magnetic_order": "none"}, "notes_on_the_results": {"notes": ["Spin–orbit coupling doesn't change the gap in r²SCAN on this structure, and so is taken not to change HSE06's."]}, "run_times": {"this_property": ["HSE06 single point with band energies (16 atoms, 3×3×3 k-mesh, bands at 4 k-points): 25 s on 16 vCPUs (Intel Xeon).", "r²SCAN+SOC single point with band energies (16 atoms, 3×3×3 k-mesh, with a search for the band edges over many further k-points): 8 s on 16 vCPUs (Intel Xeon).", "Together these used 8.8 vCPU-minutes.", "Of these, the runs added for a study of the band edges with spin–orbit coupling (methods run: r²SCAN+SOC) used 2.1 vCPU-minutes.", "A calculation may also rest on runs that weren't added for it."]}}